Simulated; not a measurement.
{"step": "Co(acac)2* → Co(CH3C(O)CHC(CH2)O)(acac)* + H*", "abbreviations": {"acac": "acetylacetonate, C5H7O2"}, "face": "CoSi(100)", "about": "Part of a network of reactions for the thermal atomic layer deposition of CoSi on itself. The slab was cut from the crystal at rev-vdW-DF2's lattice (a = 4.419 Å), and is 7.5 Å thick, with its lowest 50% of atoms held and Co and Si outermost. In rev-vdW-DF2 it had the lowest surface energy, by only 1 to 3%, of 29 endings of 6 low-index faces that aren't polar, each in its smallest cell, at chemical potentials midway between those of the film's equilibria with its two neighbouring solids. In rev-vdW-DF2's tests of this slab with Cl, CO and an adatom, a finer k-mesh than the energies' moved an energy of adsorption by up to 0.008 eV (0.5%), a wider cell (where the site was the same) by 0.005 eV (0.3%), and more held layers by 0.01 eV (0.7%), where the percentages are of those energies' mean size. The clean slab has no moment in rev-vdW-DF2, but r²SCAN+rVV10 has a magnetic state that is 20 meV an atom lower, which isn't used.", "method": "Plane-wave PAW DFT in our DFT code. rev-vdW-DF2 made the structures and vibrations, from starts that learned potentials proposed, and r²SCAN+rVV10, optB88-vdW and RPBE are single points on those structures. optB88-vdW is close kin to rev-vdW-DF2, so their agreement shows little, and RPBE has no dispersion, so it binds large fragments too weakly. A star marks what is adsorbed. Each fragment is alone in its cell on a clean face, where a film that grows is crowded and rough. Energies are electronic, with no zero-point energy unless they say so. The slab is Co64Si64, with its lowest 64 atoms held, in a cell of 1.56 nm² by 25 Å, with a dipole correction. Its k-mesh is 2×2 shifted for structures and 2×2 shifted for energies, which are extrapolated from a Gaussian smearing of 0.2 eV. Each energy had a search for lower electronic states. rev-vdW-DF2's also tested for a magnet, and the other methods have spin only where it found one. Wavenumbers are with the slab held still, so by the reduced mass the stretch of a bond to one of its atoms is too low, by up to about half where that atom is much the lighter. Reactants and products are each at their lowest found, and apart, from runs that aren't among those timed here. For a metal complex that any cycle doses, a whole silane, H2, O2, O3 and N2O, that is only among the forms in which it lands from the gas. Free molecules and solids were relaxed in rev-vdW-DF2 too, in cells and meshes of their own, and each method has one cutoff for them and the slab. Atoms count as bonded within 1.22 times the sum of their covalent radii plus 0.1 Å, and hollows of different stacking aren't told apart.", "search": "The learned potential PET-MAD began 18 scans and 40 guesses with the bonds half made, and refined the lowest, which it also tried at 24 other places. Another learned potential climbed from 32 copies of the lowest tops. DFT tried 3 of the lowest paths, and a lower one may exist. Moves between sites and conformers are taken to be faster than the step. One calculator jumped between all these structures, which is the likely cause of any warning on its trajectory's energy.", "known_errors": ["Against 15 barriers of small molecules on Ru, Rh, Ir and NiAl, derived from measurements (three are those of functionals that match molecular beams, one of them RPBE), the mean absolute error was 0.41 eV (46% of the mean size) in rev-vdW-DF2, 0.50 (55%) in r²SCAN+rVV10, 0.35 (39%) in optB88-vdW and 0.16 (18%) in RPBE. On average rev-vdW-DF2 put the 7 from the gas 0.56 eV (77%) too low, the 5 splittings on the surface 0.29 eV (31%) too low and the 3 recombinations 0.28 eV (22%) too high. In rev-vdW-DF2, 29 differences between them of over 0.2 eV (0.87 on average) were 58% off, and 86% had the right sign. So rev-vdW-DF2 missed our pass mark (0.2 eV and 25%, with differences under 50% off and 85% right in sign). RPBE met it. Trends between faces are barely tested. No measured case had a halogen, a precursor or a large ligand, or was on Mo or a silicide.", "In all 26 whole reactions that were checked against tabulated enthalpies (of metal halides, carbonyls and RuO₄), all four methods put the way from the gaseous precursor to the film too far uphill, by a mean 1.6 to 1.9 eV a molecule (47% to 57% of the mean size). Their spread doesn't show this error, and how it's shared among the steps is unknown.", "A random 162 steps were searched again on PET-MAD alone, about three times as hard and from another seed. In rev-vdW-DF2 its top was over 0.1 eV lower (about 14% of a typical barrier) in 24, and that much higher in 11. Only 10 of the lower ones were converged saddles that lead to the products, and those were at most 0.5 eV lower.", "As a test of the program alone, VASP made r²SCAN+rVV10 single points on the same structures for 1099 steps of smaller fragments without spin. Its barriers differed from our DFT code's by a mean 0.004 eV (0.6% of their mean size), and by at most 0.03."], "outcome": "The top is a saddle that was converged on DFT's forces, with a negative curvature along its mode. DFT relaxations from its two sides gave the structures before and after it. Those could stop at 0.05 eV/Å, so either may be a shelf and no true minimum.", "top_above_the_reactants_eV": {"rev-vdW-DF2": 0.61, "r²SCAN+rVV10": 0.55, "optB88-vdW": 0.72, "RPBE": 0.86, "range": "0.31 eV, 45% of their mean size (0.17 eV without RPBE)"}, "top_above_the_free_molecule_eV": {"rev-vdW-DF2": -2.29, "r²SCAN+rVV10": -2.26, "optB88-vdW": -2.31, "RPBE": 0.64, "range": "2.95 eV, 157% of their mean size (0.05 eV without RPBE)", "signs": "differ, but only by RPBE's"}, "reaction_energy_eV": {"rev-vdW-DF2": 0.15, "r²SCAN+rVV10": 0.07, "optB88-vdW": 0.21, "RPBE": 0.38, "range": "0.31 eV, 153% of their mean size (0.14 eV without RPBE)", "signs": "agree"}, "rates": {"about": "By transition-state theory, at kT/h over the highest in free energy of the top and the two sides, with no tunnelling, diffusion or count of equivalent paths. Where two fragments meet, a constant is per site, and is to be multiplied by both coverages. The adsorbate's atoms vibrate harmonically on a rigid slab, with imaginary modes and those under 50 cm⁻¹ raised to that, which understates the entropy of what is loosely bound.", "°C": [200, 300, 400], "forward": {"rev-vdW-DF2_zero_point_change_to_the_top_eV": -0.12, "rev-vdW-DF2_prefactor_over_the_top_at_300_°C_per_s": "2.0e+11", "log10_rate_constant_per_s": {"rev-vdW-DF2": [6.0, 6.9, 7.6], "r²SCAN+rVV10": [6.7, 7.5, 8.1], "optB88-vdW": [4.9, 6.0, 6.8], "RPBE": [3.3, 4.7, 5.7], "range": [3.4, 2.8, 2.4], "range_without_RPBE": [1.8, 1.5, 1.3]}}, "backward": {"rev-vdW-DF2_zero_point_change_to_the_top_eV": -0.03, "rev-vdW-DF2_prefactor_over_the_top_at_300_°C_per_s": "1.6e+13", "log10_rate_constant_per_s": {"rev-vdW-DF2": [8.5, 9.4, 10.0], "r²SCAN+rVV10": [8.3, 9.2, 9.9], "optB88-vdW": [8.1, 9.0, 9.7], "RPBE": [8.3, 9.2, 9.8], "range": [0.4, 0.4, 0.3], "range_without_RPBE": [0.4, 0.4, 0.3]}}, "from_the_gas": {"about": "Of an ideal gas that is trapped at every collision, and then either leaves or takes this step, on 15 sites a nm².", "collisions_per_site_and_s_at_10_Pa": [5000.0, 4600.0, 4200.0], "log10_chance_per_collision": {"rev-vdW-DF2": [0.0, 0.0, 0.0], "r²SCAN+rVV10": [0.0, 0.0, 0.0], "optB88-vdW": [0.0, 0.0, 0.0], "RPBE": [-14.4, -13.3, -12.5], "range": [14.4, 13.3, 12.5], "range_without_RPBE": [0.0, 0.0, 0.0]}}}, "in_rev-vdW-DF2": {"apart": {"Co(acac)2*": "Co to 1 Co and 1 Si; O to 1 Co; C to 1 Co", "Co(CH3C(O)CHC(CH2)O)(acac)*": "Co to 1 Si; C to 1 Si; C to 1 Co (×2)", "H*": "H to 1 Co and 1 Si"}, "along_the_path": {"before": {"eV_against_the_top_on_the_structures_mesh": -0.62, "parting_C2–H3_Å": 1.1, "bonded": "Co to 1 Co and 1 Si; O to 1 Co; C to 1 Co"}, "top": {"eV_against_the_top_on_the_structures_mesh": 0.0, "parting_C2–H3_Å": 1.59, "bonded": "Co to 1 Si; C to 1 Co (×2); H to 1 Co; O to 1 Co"}, "after": {"eV_against_the_top_on_the_structures_mesh": -0.23, "parting_C2–H3_Å": 2.26, "bonded": "Co to 1 Co and 1 Si; C to 1 Co (×2); H to 1 Co and 1 Si; O to 1 Co"}}, "at_the_top": {"bonds_to_the_slab_Å": {"Co1–Si(s)": [2.29], "C2–Co(s)": [2.18], "H3–Co(s)": [1.52], "O15–Co(s)": [2.14], "C22–Co(s)": [2.15]}, "own_bonds_Å": {"C2–C6": 1.46, "Co1–O7": 1.83, "C6–O7": 1.29, "C6–C8": 1.43, "C8–C10": 1.38, "C10–C11": 1.5, "Co1–O15": 1.89, "C10–O15": 1.33, "C16–C20": 1.5, "Co1–O21": 1.87, "C20–O21": 1.27, "C20–C22": 1.44, "C22–C24": 1.44, "C24–C25": 1.5, "Co1–O29": 1.88, "C24–O29": 1.27}, "bader_charge_e": -0.61, "bader_charges_e": {"Co1": 0.88, "C2": -0.13, "C6": 0.72, "O7": -1.08, "C8": -0.05, "C10": 0.59, "C11": 0.02, "O15": -1.09, "C16": 0.01, "C20": 0.76, "O21": -1.08, "C22": -0.15, "C24": 0.79, "C25": -0.01, "O29": -1.09}, "work_function_eV": {"clean": 4.79, "with_it": 4.04}, "d_band_centre_of_the_bonded_atoms_when_clean_eV": -1.05, "largest_move_of_a_slab_atom_Å": 0.21, "wavenumbers_cm-1": "792i 59 70 74 108 116 123 127 143 145 152 164 181 191 197 227 235 257 267 277 300 306 353 360 376 401 415 439 464 471 517 523 588 606 644 656 680 692 766 844 847 905 923 928 952 979 991 997 1001 1006 1011 1032 1114 1149 1167 1239 1248 1328 1341 1342 1346 1388 1399 1405 1407 1408 1409 1419 1430 1431 1471 1511 1524 1899 2882 2933 2934 2959 2959 2987 2994 3026 3033 3042 3045 3047 3097", "structure_Å": "Co1 0.00 0.00 2.29; C2 -3.93 -1.15 2.30; H3 -3.66 -2.36 1.29; H4 -3.81 -2.02 2.97; H5 -4.91 -0.69 2.46; C6 -2.79 -0.24 2.42; O7 -1.64 -0.81 2.42; C8 -2.96 1.16 2.64; H9 -3.95 1.54 2.88; C10 -1.90 2.06 2.65; C11 -2.03 3.46 3.15; H12 -1.49 3.55 4.10; H13 -1.57 4.17 2.44; H14 -3.08 3.74 3.30; O15 -0.67 1.76 2.22; C16 2.08 -3.52 3.02; H17 1.37 -4.21 2.53; H18 1.91 -3.59 4.11; H19 3.11 -3.84 2.80; C20 1.81 -2.11 2.60; O21 0.61 -1.71 2.75; C22 2.89 -1.24 2.19; H23 3.89 -1.65 2.33; C24 2.78 0.16 2.55; C25 4.01 0.89 2.99; H26 4.83 0.72 2.27; H27 3.81 1.96 3.07; H28 4.33 0.49 3.97; O29 1.68 0.79 2.59; Si(s) 0.44 -0.42 0.08; Co(s) -3.75 -1.38 0.14; Co(s) -0.61 1.71 0.09; Co(s) 2.61 -1.44 0.07"}}, "notes": ["Whatever has over nine atoms other than H is in a wider cell than the rest. Each energy is taken against its own cell's clean slab."], "doubts": ["Some of these results are doubtful; see the notes after them."], "notes_on_the_results": {"doubts": ["Each method takes the free molecule at its own lowest spin, with 1 unpaired electron in rev-vdW-DF2, but 3 in r²SCAN+rVV10. On the surface they all began from rev-vdW-DF2's spin, so one that favours another may bind it too weakly, by up to several tenths of an eV."]}, "run_times": ["a search for a fragment's poses with the learned potential PET-MAD (157 atoms): 4,146 s on 16 vCPUs (AMD EPYC).", "a search for a step's saddles with the learned potential PET-MAD (157 atoms): 3,398 s on 16 vCPUs (AMD EPYC).", "rev-vdW-DF2 search for a saddle and its ends in our DFT code, with the learned potential PET-MAD choosing the steps, 2 runs (157 atoms): 2,420 to 4,861 s each on 16 vCPUs (AMD EPYC).", "rev-vdW-DF2 relaxation of a slab in our DFT code (128 atoms): 64 s on 16 vCPUs (AMD EPYC).", "rev-vdW-DF2 single point on a slab in our DFT code, with a search for lower electronic states, 3 runs (128 to 157 atoms): 55 to 2,699 s each on 16 vCPUs (AMD EPYC).", "r²SCAN+rVV10 single point on a slab in our DFT code, with a search for lower electronic states, 2 runs (128 to 157 atoms): 196 to 343 s each on 16 vCPUs (AMD EPYC).", "optB88-vdW single point on a slab in our DFT code, with a search for lower electronic states, 2 runs (128 to 157 atoms): 63 to 95 s each on 16 vCPUs (AMD EPYC).", "RPBE single point on a slab in our DFT code, with a search for lower electronic states, 2 runs (128 to 157 atoms): 44 to 69 s each on 16 vCPUs (AMD EPYC).", "searches for saddles and their ends with a learned potential, and not DFT (157 atoms): 49 s on one shared H100.", "rev-vdW-DF2 force constants of an adsorbate by finite differences in our DFT code, 5 runs (157 atoms): 1,312 to 1,959 s each on 16 vCPUs (AMD EPYC)."]}